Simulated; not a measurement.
{"film": "amorphous Ga₂O₃", "defect": "one added H", "method": "Plane-wave PAW DFT in VASP 6.6.1, with the potentials In_d, Ga_d_GW, Zn, O and H, at 450 eV, in a periodic amorphous cell of about 72 metal atoms, made self-consistent at the one k-point (¼, ¼, ¼). Each run begins with a rough one in PBEsol, which in a charged cell gives a BRMIX warning, as it starts from neutral atoms. Every run is a single point at a structure that r²SCAN relaxed in our DFT code, in a cell that a learned potential had quenched. A defect's structure is a minimum from a search about one site. It needn't be the lowest there, nor its charge the stable one. The cell has one defect for about 100 O, and a uniform background cancels any charge. Its O are matched to the perfect film's by the least movement, which also names any vacant site, and a distance from the defect is from the nearest of that site and its H. r²SCAN and LAK are meta-GGAs, and HSE06 is a screened hybrid. A shift is a core electron's binding energy, as XPS sees it, less its element's mean in the perfect cell. An initial-state shift has no hole, and is that of the depth of r²SCAN's 1s level, for the metals too. A shift with the hole comes from the cost in total energy of taking an electron from one atom's O 1s, In 3d, Ga 2p or Zn 2p shell and out of the cell, while the valence electrons relax, without spin, and the atoms and the other core electrons are held. That cost less the 1s level's depth is set against its mean over eight O, or two atoms of that metal, drawn at random from the perfect cell, and the difference is added to the initial-state shift. A defect's cell is aligned with the perfect one on the levels of the half of the atoms that lie furthest from the defect. The atoms described are any hydroxyl's O, the nearest metal to any H on metal and, where electrons are trapped, the nearby metal or pair of metals whose spheres gain most s electrons in r²SCAN. Beside an H, those must also match the metals that hold the electrons in our DFT code. If that leaves no O or no metal, the most changed one is added, which is that within 4 Å whose 1s level the defect moves most, up or down. In, Ga and Zn count as bonded to O within 2.65, 2.35 and 2.5 Å, and to H within 2.45, 2.2 and 2.25, and H to O within 1.3.", "film's_making": "The film is modelled by 8 cubic, periodic and stoichiometric cells of 180 atoms, with no surface and no hydrogen of their own. A learned potential cooled each from a melt, at 10 K/ps from 1,900 to 700 K, at no pressure. r²SCAN relaxed the cells to zero pressure, though a cube keeps a shear stress of about 1 GPa, and aged them: it put a vacancy (neutral, and +2) or a proton at each O, or a hydride beside each metal atom, relaxed, undid that and relaxed again, and kept any form that was over 0.04 eV lower with no O–O or metal–metal bond. A wider search can still find lower ones. A sputtered or ALD film isn't made so, and its structure may differ.", "known_errors": "An initial-state shift can have the wrong sign beside a defect: in our first 450 or so defects, r²SCAN's hole added 0.4 to 1.0 eV at a hydroxyl, and took 0.3 to 1.0 eV from a metal with trapped electrons, 0.2 ± 0.1 from a hydride's metal and 0.1 ± 0.2 from an O beside a vacancy. Beside a charged defect that was alone, with no free carriers, the shifts would be roughly 0.2 eV higher for each positive charge and lower for each negative one, which can be 100% of them, and that isn't added. The few drawn atoms leave the zero of the shifts with a hole unsure by about 0.04 eV, or 8% of a shift of 0.5 eV. In five defects' cells, a cutoff of 600 eV or four k-points moved r²SCAN's shifts by at most 0.01 eV, or 2% of their mean size. Between gases, such shifts were within about 5% of those of PySCF with all electrons, though each metal had only two or three gases. No larger cell was tried, and no second code has repeated a film.", "lab_check": "Against hydroxyls' measured O 1s shifts in eight crystalline hydroxides and oxyhydroxides, r²SCAN's were 14% (0.16 eV) off on average, mostly too small, which passes our bar of 25%. LAK's and HSE06's were 12% off. In amorphous InGaZnO₄, ZnGa₂O₄ and ZnAl₂O₄, seven separations of O 1s from a metal's line, less the same in that metal's own oxide, were 92% (0.23 eV) off in r²SCAN, which misses that bar, though the sources themselves scatter by 0.1 to 0.3 eV. The shifts of metal–metal bonds in GaSe and InSe had the right sign and were 33% too small, but are too few for a test. No shift at a vacancy or a hydride was checked.", "series": "XPS shifts: added H atoms in amorphous Ga₂O₃", "cell": {"name": "cell 4, site 168", "atoms_with_no_defect": "Ga72 O108", "side_Å": 12.82, "film's_density_g/cm³": 5.26}, "charge": "−1", "hydrogen_is": "H on metal", "atoms_within_4_Å_of_the_defect_or_described_below,_by_their_numbers_in_this_cell,_xyz_in_Å": "H 180: 0.00 0.00 0.00; Ga 36: 0.99 0.70 0.92; O 169: -1.13 -0.88 -1.89; O 141: -0.97 2.04 -1.24; O 168: 0.57 -2.09 1.44; O 115: 1.69 -1.59 -1.30; O 94: 1.36 2.31 0.02; O 73: -2.23 0.93 1.44; O 113: 0.42 1.08 2.61; O 101: 2.60 -0.23 1.23; Ga 69: 0.62 -1.00 -2.66; Ga 25: -1.61 2.38 0.45; O 173: -2.30 -1.75 0.47; Ga 50: 1.02 2.12 -1.81; Ga 20: -1.91 0.78 -2.21; Ga 37: 1.19 -3.00 -0.12; Ga 33: -1.15 -2.22 2.05; O 122: 0.98 0.76 -3.05; Ga 7: -3.33 -0.20 0.43; Ga 27: -1.78 -2.57 -1.43; Ga 42: -1.37 0.71 3.09; Ga 11: 3.39 -1.11 -0.29; O 108: -3.44 0.63 -1.25; Ga 68: 2.12 -1.51 2.66; O 146: -0.11 -3.46 -1.45; O 99: -0.65 3.45 1.71; O 90: -1.71 -1.06 3.40", "about_this_form": ["This form came from a search for H on metal, which usually isn't the lowest at this charge: in r²SCAN a hydroxyl beside a metal–metal bond is often lower.", "The film doesn't go back once this defect is undone, so its changes include a lasting rearrangement."], "atoms": [{"line": "O 1s of atom 101", "is": "the most changed O within 4 Å", "neighbours_(and_how_many_O_each_metal_has)": "Ga at 1.88 Å (3 O), Ga at 1.93 Å (5 O), Ga at 1.98 Å (5 O), Ga at 2.27 Å (5 O)", "from_the_defect_Å": 2.89, "in_the_perfect_film": "Ga at 1.85 Å (4 O), Ga at 1.87 Å (5 O), Ga at 1.90 Å (5 O)", "moved_from_there_Å": 0.25, "initial-state_shift_in_r²SCAN_eV": 0.66, "of_which_the_change_from_the_perfect_film_eV": 0.67, "shift_with_the_hole_eV": {"r²SCAN": 0.58, "LAK": 0.6, "HSE06": 0.6}}, {"line": "Ga 2p of atom 36", "is": "the nearest metal to an H on metal", "neighbours": "O at 1.83, 1.88 and 1.88 Å; H at 1.52 Å; nearest metal Ga at 3.03 Å", "from_the_defect_Å": 1.52, "in_the_perfect_film": "O at 1.85, 1.87, 1.88, 1.91 and 2.24 Å; nearest metal Ga at 2.93 Å", "moved_from_there_Å": 1.51, "initial-state_shift_in_r²SCAN_eV": -0.23, "of_which_the_change_from_the_perfect_film_eV": -0.34, "shift_with_the_hole_eV": {"r²SCAN": -0.31, "LAK": -0.35, "HSE06": -0.35}}], "other_atoms_within_4_Å": {"columns": "the atom (and its neighbours), its distance from the defect in Å, its initial-state shift in r²SCAN, and the change in that from the perfect film, in eV", "rows": ["O 169 (Ga3) 2.38 0.08 0.06", "O 141 (Ga3) 2.58 0.13 0.10", "O 168 (Ga3) 2.60 0.19 0.22", "O 115 (Ga3) 2.66 -0.39 0.21", "O 94 (Ga3) 2.68 0.03 -0.06", "O 73 (Ga3) 2.81 0.47 0.04", "O 113 (Ga3) 2.86 -0.22 0.10", "Ga 69 (4 O, was 5 O) 2.91 0.20 0.31", "Ga 25 (4 O) 2.91 0.31 0.07", "O 173 (Ga4) 2.92 0.44 0.03", "Ga 50 (5 O) 2.97 -0.06 0.11", "Ga 20 (4 O) 3.02 0.06 0.13", "Ga 37 (5 O) 3.23 -0.07 0.15", "Ga 33 (4 O) 3.24 0.20 0.18", "O 122 (Ga3) 3.30 0.13 0.10", "Ga 7 (4 O) 3.37 0.19 0.08", "Ga 27 (5 O) 3.44 0.32 0.23", "Ga 42 (4 O) 3.45 0.11 -0.10", "Ga 11 (5 O, was 4 O) 3.58 -0.01 0.05", "O 108 (Ga3) 3.72 -0.10 0.08", "Ga 68 (5 O) 3.72 0.41 0.09", "O 146 (Ga3) 3.75 0.08 0.37", "O 99 (Ga4) 3.90 -0.10 -0.13", "O 90 (Ga3) 3.95 0.44 0.06"]}, "initial-state_shifts_in_r²SCAN_of_the_cell's_108_O": {"mean_change_from_the_perfect_film_of_the_14_within_4_Å_eV": 0.13, "greatest_eV": {"here": 0.93, "at_the_same_sites_in_the_perfect_film": 0.87}, "number_over_+0.8_eV": {"here": 2, "at_the_same_sites_in_the_perfect_film": 2}}, "rough_addition_to_the_shifts_beside_the_defect_if_it_were_alone,_with_no_background_or_free_carriers,_as_a_point_charge_in_the_film's_calculated_static_permittivity_eV": -0.23, "mean_seconds_for_one_hole_on_16_vCPUs,_with_the_last_two_starting_from_r²SCAN's_orbitals": {"the start in PBEsol": 234, "r²SCAN": 326, "LAK": 314, "HSE06": 2402}, "run_times": ["r²SCAN ground state, with core levels and field gradients, in VASP, 2 runs (180 to 181 atoms): 483 to 525 s each on 16 vCPUs (Intel Xeon).", "single points with a core hole in r²SCAN, then LAK, then HSE06, in VASP, 2 runs (181 atoms): 3,167 to 3,389 s each on 16 vCPUs (AMD EPYC, Intel Xeon).", "LAK ground state, with core levels and field gradients, in VASP (181 atoms): 943 s on 16 vCPUs (AMD EPYC).", "HSE06 ground state, with core levels and field gradients, in VASP (181 atoms): 3,827 s on 16 vCPUs (AMD EPYC)."]}